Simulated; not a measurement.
{"formula": "Sr2Pt4Si3", "space_group": "I-4m2", "property": "band gap", "method": {"name": "HSE06, without phonons or spin–orbit coupling", "program": "dft", "known_error": "In our tests HSE06 closed several narrow gaps, of up to 0.3 eV, and an optical one of 0.75 eV. A zero can also be false where the real crystal has a lower symmetry."}, "structure": {"cell": {"a": 4.184, "c": 20.023}, "sites": [["Sr", "4e", 0, 0, 0.1305], ["Pt", "4e", 0, 0, 0.3098], ["Pt", "4f", 0, 0.5, 0.5012], ["Si", "2c", 0, 0.5, 0.25], ["Si", "4e", 0, 0, 0.4294]], "relaxed_in": "r²SCAN", "starting_structure": "a calculated one, made by putting other elements into a structure from the Materials Project or the Crystallography Open Database and relaxing it with the learned potential PET-OMat"}, "values": {"band_gap_eV": 0.0, "band_gap_with_spin_orbit_eV": null}, "ground_state": {"method": "r²SCAN", "program": "dft", "energy_above_hull_meV_per_atom": 98, "band_gap_eV": 0.0, "band_gap_with_spin_orbit_eV": 0.0, "magnetic_order": "none"}, "notes_on_the_results": {"notes": ["HSE06 with spin–orbit coupling wasn't run, since so plain a metal would have no gap with it either."]}, "run_times": {"this_property": ["HSE06 single point with band energies (9 atoms, 147 k-points, bands at 8 k-points): 75 s on 16 vCPUs (Intel Xeon)."]}}